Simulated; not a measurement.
{"formula": "YPd14In", "space_group": "P4/mmm", "property": "Bader charges", "method": {"name": "r²SCAN, with Bader's analysis of the density", "program": "our DFT code", "known_error": "In our tests on over 100 crystals, our DFT code's and VASP's mean charges of an element differed by 0.01 e in the median, and by about 0.3 e at most, in perchlorates, where our DFT code's match a calculation with all the electrons."}, "notes": ["Sites are numbered by element in the order of the structure's list, and are given only where an element's atoms differ by 0.05 e or more.", "A Bader charge is not an oxidation state: in a salt it's usually smaller, and in an alloy it also counts how the atoms share the space.", "Our own script averages the atoms' charges, and gives any maximum of the density on a bond between two like atoms of a non-metal or metalloid to those atoms.", "Electrons between the atoms, as in an electride, count as an atom's unless the density has a maximum there."], "structure": {"cell": {"a": 5.634, "c": 7.935}, "sites": [["Y", "1a", 0, 0, 0], ["Pd", "1b", 0, 0, 0.5], ["Pd", "1d", 0.5, 0.5, 0.5], ["Pd", "2e", 0, 0.5, 0.5], ["Pd", "2f", 0, 0.5, 0], ["Pd", "8r", 0.2515, 0.2515, 0.2557], ["In", "1c", 0.5, 0.5, 0]], "relaxed_in": "r²SCAN", "starting_structure": "a calculated one from the Alexandria database"}, "values": {"mean_charges_e": {"Y": 1.72, "Pd": -0.18, "In": 0.86}, "charges_of_unlike_sites_e": {"Pd1": -0.02, "Pd2": -0.02, "Pd3": -0.05, "Pd4": -0.38, "Pd5": -0.21}, "mean_basin_volumes_Å3": {"Y": 12.6, "Pd": 16.0, "In": 14.5}}, "ground_state": {"method": "r²SCAN", "program": "our DFT code", "energy_above_hull_meV_per_atom": 20, "magnetic_order": "none"}, "run_times": {"this_property": ["Our DFT code, r²SCAN single point with Bader charges (16 atoms, 864 k-points): 32 s on 16 vCPUs (AMD EPYC)."]}}